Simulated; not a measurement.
{"formula": "C10H10Cl6N2O2U", "space_group": "P-1", "property": "spin–orbit splittings at the band edges", "method": {"name": "r²SCAN with spin–orbit coupling", "program": "dft", "known_error": "In our tests on 11 semiconductors with no atom heavier than tellurium, r²SCAN's split-off energies were typically 5% under the measured ones (in Carrier and Wei, arXiv:cond-mat/0403409), while its gaps are usually too narrow, and its spin splittings have had only one test against measurement (Sakano et al., arXiv:1205.3005)."}, "notes": ["The bands, and so the gap, were made self-consistent with spin–orbit coupling, with no atom moved.", "The crystal has an inversion, which with time reversal keeps every level twofold, so no band's spins are split.", "Coordinates of k are in the reciprocal axes of the conventional cell.", "The remaining notes are on the crystal's structure and ground state.", "In a crystal of molecules, the gap in r²SCAN+rVV10 was typically 35 to 45% narrower than by G₀W₀ in our tests.", "With spin–orbit coupling a gap in r²SCAN+rVV10 is usually too narrow, so it needn't be nearer the real one than the gap without."], "values": {"r²SCAN_gap_without_the_coupling_eV": 2.69, "r²SCAN_gap_with_the_coupling_eV": 2.42, "valence_top_at": "near k = (0.08, −0.25, 0.33)", "conduction_bottom_at": "zone-boundary point k = (0, 0.5, −0.5)", "valence_spin_splitting_meV": 0, "valence_spin_splitting_coefficient_α_eV_Å": 0, "conduction_spin_splitting_meV": 0, "conduction_spin_splitting_coefficient_α_eV_Å": 0}, "structure": {"cell": {"a": 6.899, "b": 7.82, "c": 8.879, "alpha": 89.22, "beta": 73.73, "gamma": 73.05}, "sites": [["N", "2i", 0.4635, 0.7564, 0.2144], ["H", "2i", 0.1218, 0.7462, 0.5615], ["H", "2i", 0.2638, 0.9602, 0.3798], ["H", "2i", 0.3332, 0.4519, 0.9464], ["H", "2i", 0.4594, 0.6842, 0.7808], ["H", "2i", 0.4828, 0.1534, 0.8573], ["U", "1a", 0, 0, 0], ["C", "2i", 0.2385, 0.6985, 0.449], ["C", "2i", 0.3149, 0.8171, 0.3516], ["C", "2i", 0.3202, 0.5168, 0.4002], ["C", "2i", 0.4548, 0.4179, 0.8346], ["C", "2i", 0.4748, 0.4568, 0.257], ["O", "2i", 0.1745, 0.7885, 0.0201], ["Cl", "2i", 0.2245, 0.1666, 0.1167], ["Cl", "2i", 0.2475, 0.0054, 0.7124], ["Cl", "2i", 0.2383, 0.3627, 0.52]], "relaxed_in": "r²SCAN+rVV10", "starting_structure": "a measured one from the Crystallography Open Database"}, "ground_state": {"method": "r²SCAN+rVV10", "program": "dft", "energy_above_hull_meV_per_atom": 196, "magnetic_order": "none"}, "notes_on_the_results": {"notes": ["Without the coupling, neither edge is a threefold level that lies clear of the other bands, so no split-off energy is given."]}, "run_times": {"this_property": ["r²SCAN single point, 2 runs (31 atoms): 6 s (24 k-points) and 19 s (96 k-points) on 16 vCPUs (Intel Xeon).", "r²SCAN single point with band energies, 3 runs (31 atoms, 24 k-points): from 6 s (bands at 38 k-points) to 8 s (bands at 120 k-points) on 16 vCPUs (AMD EPYC), summing to 20 s.", "r²SCAN+SOC single point with band energies (31 atoms, 24 k-points, with a search for the band edges over many further k-points): 32 s on 16 vCPUs (Intel Xeon).", "Together these used 21 vCPU-minutes."]}}